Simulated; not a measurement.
{"formula": "BiCuOSe", "space_group": "P4/nmm", "property": "lattice thermal conductivity", "of": {"temperature_K": 600}, "method": {"name": "the phonons' Boltzmann equation with three-phonon, four-phonon and isotope scattering, and wave-like tunnelling between branches, on forces from r²SCAN", "program": "The DFT code, phono3py 4.13 and FourPhonon 1.3, with our own scripts for the force constants", "known_error": "In our tests near 300 K, some in PBEsol, crystals that were too anharmonic for this method or had imaginary modes came out at 0.3 to 4 times the measured value."}, "notes": ["The crystal is taken as perfectly ordered, and any mixing of its elements on one kind of site, as in a solid solution, would usually lower the conductivity, and greatly if their masses differ widely.", "Wavevectors q are in the reciprocal axes of the conventional cell.", "The vibrations are calculated without spin–orbit coupling, which can shift them with such heavy atoms.", "The remaining notes are on the crystal's structure and ground state.", "The ground state's two gaps alone don't show whether spin–orbit coupling has inverted the bands.", "r²SCAN puts Cu's and Ag's filled d levels too high, so such a compound's gap is typically 0.6 to 1.1 eV too narrow, and can close.", "With spin–orbit coupling a gap in r²SCAN is usually too narrow, unless the bands are inverted, so it needn't be nearer the real one than the gap without."], "caution": "Some of these results are doubtful; see the notes after them.", "values": {"conductivity_W_per_m_K": null}, "structure": {"origin_choice": 2, "cell": {"a": 3.916, "c": 9.035}, "sites": [["Bi", "2c", 0.25, 0.25, 0.3612], ["Cu", "2a", 0.75, 0.25, 0], ["O", "2b", 0.75, 0.25, 0.5], ["Se", "2c", 0.25, 0.25, 0.8276]], "relaxed_in": "r²SCAN", "starting_structure": "a calculated one from the Materials Project"}, "measured": ["The measured thermal conductivity of the lattice is 1.3 W/(m K), perpendicular to the pressing direction, at room temperature, by the laser flash method, on a polycrystal (Novitskii et al., arXiv:2104.10509, 2021).", "Defects scatter too, so a real sample's value tends to lie below a perfect crystal's."], "ground_state": {"method": "r²SCAN", "program": "dft", "energy_above_hull_meV_per_atom": 0, "magnetic_order": "none"}, "notes_on_the_results": {"notes": ["The conductivity isn't settled, since in displacements as large as thermal motion's at 600 K the cubic forces are 31.0% of the harmonic ones, and we trust force constants of the lattice at rest only up to 30%. The fitted force constants give no imaginary phonon.", "Its phonons' widths are on average 38.7% of their frequencies, counting none as over 100%, where we trust this perturbation theory only up to 8%. Without four-phonon scattering, whose calculated rates are unsure once they are so high, the mean width would be 21.5%. The solution itself came to 0.66 W/(m K), as a mean over directions. That and the figures below may be far off, and count as no values. In our tests, crystals that were too anharmonic mostly came out at 0.4 to 0.9 times their measured conductivities, but CuI at 4 times. The force constants were fitted to the forces in 90 randomly displaced supercells, with Born charges found by perturbation theory with r²SCAN.", "By direction, the solution came to 0.81 W/(m K) in the plane of a and b, and 0.36 along c.", "The heat capacity is 2.35 MJ/(m³ K). In displacements as large as classical thermal motion's, the cubic forces are 31% of the harmonic ones. The strongest bonds set that figure, which says little of a loosely held atom. Over all the modes, most of which carry little heat, the phonons' widths are on average 38.7% of their frequencies, and would be 21.5% without four-phonon scattering. Four-phonon collisions make 33% of the scattering of those that carry the heat.", "Half of the heat is carried by phonons below 57 cm⁻¹, and nine tenths below 366, in a spectrum that reaches 492 and whose widest gap runs from 177 to 221. Half is carried by free paths of over 0.79 nm, in modes that hold 5.1% of the heat capacity. Half is carried by phonons that are faster than 2.1 km/s, and half by those that live longer than 0.47 ps. These medians follow whichever modes still carry the heat, so more scattering can raise them. Those figures are of the mean over directions. In the worst one, half of the heat is carried by modes that hold 0.09% of the heat capacity, and the carriers' velocities have a median component that way of 1.5 km/s, and their lifetimes a median of 4.2 ps. In the best, those are 3.5%, 1.9 km/s and 0.34 ps.", "By frequency, in steps of 50 cm⁻¹ from zero, the shares of the heat are 47, 8, 8, 1, 3, 10, 12, 6 and 5%, with 1% above 450. By branch, counted from the lowest at each wavevector, the first 6 carry 14, 16, 16, 3, 1 and 0%, and the other 18 together 48%.", "These are the 8 modes with the largest shares of the heat on this mesh of 1,575 wavevectors, each with its number of equivalent wavevectors, its frequency, speed and lifetime, and their joint share: branch 3 at q = (1/15, 0, 0), ×4, 23 cm⁻¹, 4.0 km/s, 7.4 ps, 4.4%; branch 3 at q = (0, 0, 1/7), ×2, 18 cm⁻¹, 3.4 km/s, 14 ps, 2.6%; branch 1 at q = (1/15, 0, 1/7), ×8, 14 cm⁻¹, 1.8 km/s, 12 ps, 2.2%; branch 3 at q = (1/15, 1/15, 0), ×4, 33 cm⁻¹, 3.8 km/s, 4.8 ps, 2.1%; branch 3 at q = (1/15, 0, 1/7), ×8, 28 cm⁻¹, 3.3 km/s, 2.9 ps, 1.9%; branch 2 at q = (1/15, 1/15, 0), ×4, 16 cm⁻¹, 1.8 km/s, 13 ps, 1.3%; branch 2 at q = (1/15, 0, 0), ×4, 12 cm⁻¹, 2.1 km/s, 8.0 ps, 1.3%; branch 3 at q = (1/15, 1/15, 1/7), ×8, 36 cm⁻¹, 3.3 km/s, 2.0 ps, 1.2%. The modes nearest Γ also stand for the longer waves that the mesh misses, so their shares, and those of the lowest frequencies, depend on the mesh. The four-phonon rates are sampled at random, so the lifetime and share of a mode that is scattered mostly that way can be far off.", "It would be 43% higher without four-phonon scattering, the same with one isotope of each element, and 1% lower by relaxation times, which treat every collision as resisting the flow. Tunnelling between modes gives 41% of it, or 0.27 W/(m K), which is left out of the shares of the heat above. Our own correction for the longest sound waves, which phono3py's mesh samples poorly, gives 5% of the conductivity. In grains of 100 nm, whose walls scatter every phonon, it is 0.64 W/(m K), or 97% as much. Of the heat in those grains, tunnelling aside, half is carried below 75 cm⁻¹ and nine tenths below 370, and the lowest three branches carry 44%. With the bulk crystal's tunnelling, the conductivity within such a grain is 0.79 W/(m K) along a, 0.79 along b and 0.34 along c. Tunnelling isn't calculated again for the mean values without four-phonon scattering, with one isotope of each element and in grains, but is held at 0.27 W/(m K).", "By the fitted force constants, the lowest optical mode at Γ is 40 cm⁻¹, moving the atoms mostly perpendicular to c, with 41% of its kinetic energy on Bi, 34% on Se and 25% on Cu; and the lowest mode of the waves that double the cell, at Z, is 20 cm⁻¹, moving the atoms mostly perpendicular to c, with 93% of its kinetic energy on Bi. Under 40 cm⁻¹ the fit can be off by tens of cm⁻¹, and can hide a weak instability.", "At 600 K its phonons are strongly damped. Heat then also shifts their frequencies, which is left out, and can change the value by a third or more.", "A separate calculation of its harmonic spectrum, by frozen waves, found no imaginary mode at its own wavevectors."]}, "run_times": {"this_property": ["Drawing of randomly displaced supercells: 1 s on 4 vCPUs (Intel Xeon).", "r²SCAN single point, 72 runs: from 11 s (24 atoms, 12 k-points) to 2.1 min (40 atoms, 10 k-points) on 4 vCPUs, summing to 32 min.", "r²SCAN single point, 21 runs: from 9 s to 20 s (both of those: 40 atoms, 10 k-points) on 16 vCPUs (AMD EPYC), summing to 4.1 min.", "r²SCAN single point (40 atoms, 10 k-points): 3 s on one H100 GPU.", "r²SCAN DFPT permittivity and Born charges with their ground state (8 atoms, 256 k-points, 1,014-point k-mesh for the density and further k-points of its own for the field's response): 49 s on 16 vCPUs (AMD EPYC).", "phono3py and FourPhonon, phonon Boltzmann transport with three-phonon scattering and randomly sampled four-phonon processes, after a fit of force constants to given forces (8 atoms, 1,575 three-phonon q-points): 3.5 min on 16 vCPUs (AMD EPYC).", "Together these used 4.4 vCPU-hours and 3 s of an H100."]}}